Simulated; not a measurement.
{"formula": "Cu2CdGeSe2S2", "space_group": "Fmm2", "property": "point defect", "of": {"defect": "S vacancy"}, "method": {"name": "DD-RSH-CAM supercell at one k-point, with the atoms held where r²SCAN left them after a search in PBEsol, and corrected for its size", "program": "VASP 6.6.1, with our DFT code for the band gap and the permittivities, and pydefect 0.10.1 for the correction", "known_error": "Seven anion vacancies' levels were 0.2 eV from measured ones on average."}, "notes": ["Those differ slightly, which adds to the error of any difference between the runs, and can by itself fail a check.", "The remaining notes are on the crystal's structure and ground state.", "r²SCAN puts Cu's and Ag's filled d levels too high, so such a compound's gap is typically 0.6 to 1.1 eV too narrow, and can close."], "caution": "Some of these results are doubtful; see the notes after them.", "structure": {"cell": {"a": 7.944, "b": 7.976, "c": 10.792}, "sites": [["Cu", "8b", 0.25, 0.25, 0], ["Cd", "4a", 0, 0, 0.228], ["Ge", "4a", 0, 0, 0.7329], ["Se", "8c", 0, 0.2324, 0.8714], ["S", "8d", 0.2248, 0, 0.6024]], "relaxed_in": "r²SCAN", "starting_structure": "a calculated one from the Open Quantum Materials Database"}, "values": {"host_band_gap_eV": 1.6, "stable_charges": [0], "further_charges_may_be_stable": true, "transition_levels": []}, "ground_state": {"method": "r²SCAN", "program": "our DFT code", "energy_above_hull_meV_per_atom": 16, "magnetic_order": "none"}, "notes_on_the_results": {"notes": ["Charges from +2 to 0 were calculated, in a supercell of 48 atoms whose images lie 10.4 Å apart. There, at one mean-value k-point, away from Γ, VASP relaxed six defect structures with PBEsol, and then, with r²SCAN, the best at each charge that the defect held. A relaxation stops, often at its first step in the second functional, once it is predicted to gain under 4 meV more in the first or 8 meV in the second, and that gain is counted. One that runs out of steps may have up to 50 meV left. The size correction (after Kumagai and Oba) uses a static permittivity of 11.3 to 11.8 by axis, from our DFT code's perturbation theory with r²SCAN. That functional gives this crystal a direct gap of only 0.48 eV, so the permittivity is a rough one, from a coarse k-mesh that avoids the points of high symmetry.", "VASP then ran DD-RSH-CAM on one of the defect's structures and on the perfect cell, with the atoms held. Those are the states that were stable in r²SCAN or might become so, and the hybrid hasn't tested any other charge. The valence-band top is the perfect cell's highest level, moved by r²SCAN's step from its k-point to the true top, and the gap of 1.6 eV is DD-RSH-CAM's by our DFT code. DD-RSH-CAM's share of exact exchange falls from 100% at short range to 10% at long range, which is the inverse of the crystal's electronic permittivity, and is half way between at 0.4 Å. In our tests DD-RSH-CAM gives Cu₂O its measured gap, but makes those of CuCl, CuBr and CuI 0.5 to 0.8 eV too wide.", "The defect is neutral at every Fermi level, with no level found in the gap. No positive state was found to be stable in the gap. No negative state was found to be stable in the gap.", "Counting from the valence-band top, the study from r²SCAN's energies, in HSE06's gap of 1.2 eV, has no level in the gap.", "At a charge of 0, its nearest Ge (at first 2.27 Å away) moves about 0.4 Å inwards, its 2 nearest Cu (at first 2.29 Å away) move about 0.7 Å outwards, and its nearest Cd (at first 2.57 Å away) moves about 0.5 Å inwards.", "No run was made at a negative charge, since the search stops where PBEsol shows no level of the defect's own for more electrons, so such a state isn't ruled out."]}, "run_times": {"this_property": ["Our DFT code, r²SCAN DFPT permittivity and Born charges with their ground state (8 atoms, 245 k-points, further k-points of its own for the field's response): 65 s on 16 vCPUs (AMD EPYC).", "Our DFT code, RPA@r²SCAN dielectric matrix at one q-point with its ground state (8 atoms, 4 k-points, 713 empty bands, 150 eV screening cutoff): 19 s on 16 vCPUs (Intel Xeon).", "Our DFT code, DD-RSH-CAM single point (8 atoms, 5×5×5 k-mesh): 2.4 min on 16 vCPUs (Intel Xeon).", "Our DFT code, DD-RSH-CAM's screened stand-in single point with band energies (8 atoms, 5×5×5 k-mesh, bands at 2 k-points): 2.1 min on 16 vCPUs (Intel Xeon).", "Our DFT code, r²SCAN single point (8 atoms, 4×4×4 k-mesh): 10 s on 4 vCPUs (Intel Xeon).", "Our DFT code, HSE06 single point with band energies (8 atoms, 5×5×5 k-mesh, bands at 2 k-points): 1.7 min on 16 vCPUs (Intel Xeon).", "Our DFT code, r²SCAN single point with band energies (8 atoms, 5×5×5 k-mesh, bands at 4 k-points): 13 s on 4 vCPUs (Intel Xeon).", "Our DFT code, r²SCAN DFPT permittivity and Born charges with their ground state (8 atoms, 4×4×4 k-mesh): 14 min on 4 vCPUs (Intel Xeon).", "Our DFT code, r²SCAN DFPT Γ-point phonons with their ground state (8 atoms, 4×4×4 k-mesh): 67 s on 16 vCPUs (Intel Xeon).", "pydefect, finite-size charge corrections, 3 runs: 2 s each on 4 vCPUs, summing to 6 s.", "Its runs, timed or not, include those on the perfect crystal, and the semilocal search for the defect's structures."]}}